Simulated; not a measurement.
{"formula": "Li2PbMgCl6", "space_group": "R3", "property": "refractive index and optical absorption", "method": {"name": "r²SCAN by independent particles, moved to HSE06's gap, without excitons, local fields, phonons or spin–orbit coupling", "program": "dft", "known_error": "In our tests on 54 crystals with direct gaps over 1.2 eV, it missed the refractive index measured below the gap by 3% on average, while Abbe numbers were about a quarter too high, and absorption near the edge was often only half the measured."}, "notes": ["If p, d or f levels of Pb form a band edge, spin–orbit coupling mixes them, which can shrink the spread between polarisations.", "The onsets share the error of HSE06's gap. In our tests on ten halides of Tl or Pb, HSE06 without spin–orbit coupling missed the measured gap by 0.3 eV on average, either way.", "In our tests on five halides of Tl or Pb, HSE06's gap with the coupling was 0.4 to 1.0 eV narrower than the measured one.", "Coordinates of k are in the reciprocal axes of the conventional cell.", "The remaining notes are on the crystal's structure and ground state.", "Without spin–orbit coupling, the gap in r²SCAN of a halide of Tl or Pb is typically about 10% too narrow.", "With spin–orbit coupling a gap in r²SCAN is usually too narrow, so it needn't be nearer the real one than the gap without."], "caution": "Some of these results are doubtful; see the notes after them.", "values": {"refractive_index_at_long_wavelengths": 1.84, "electronic_permittivity": 3.39, "refractive_index_at_589_nm": 1.88, "refractive_index_at_589_nm_by_polarisation": {"across c": 1.89, "along c": 1.87}, "birefringence_at_long_wavelengths": 0.019, "birefringence_at_589_nm": 0.02, "abbe_number": 29, "onset_of_direct_absorption_at_1_per_μm_eV": 5.2, "onset_above_band_gap_eV": 0.03, "onset_of_direct_absorption_at_10_per_μm_eV": 5.45, "direct_absorption_at_589_nm_per_μm": 0, "efficiency_of_an_ideal_solar_cell_0.5_μm_thick_by_direct_absorption_percent": 0.0}, "structure": {"cell": {"a": 6.596, "c": 18.083}, "sites": [["Li", "3a", 0, 0, 0], ["Li", "3a", 0, 0, 0.4904], ["Pb", "3a", 0, 0, 0.1999], ["Mg", "3a", 0, 0, 0.6893], ["Cl", "9b", 0.0002, 0.3353, 0.4245], ["Cl", "9b", 0.0174, 0.6186, 0.2661]], "relaxed_in": "r²SCAN", "starting_structure": "a calculated one from the Alexandria database"}, "ground_state": {"method": "r²SCAN", "program": "dft", "energy_above_hull_meV_per_atom": 42, "magnetic_order": "none"}, "notes_on_the_results": {"notes": ["Every transition is moved up by 0.56 eV, which makes the least direct gap 5.20 eV, as in HSE06. The band gap in HSE06 is 5.16 eV, and without phonons nothing is absorbed between the two.", "The transition across r²SCAN's least direct gap, at the zone-boundary point k = (0, 0, 1.5), is allowed: its Kane energy 2|p|²/m is 1.21 eV, as a mean over polarisations (0.00 across c and 3.6 along c).", "Some polarisation reaches 1 per μm at 5.20 eV, and at 5.43 eV all of them do, a spread of 0.23 eV. By axis, it is first reached at 5.43 eV across c and 5.20 eV along c.", "Up to 12 eV, the mean ε₂, smoothed by 0.1 eV, has peaks of 4.7 at 6.1 eV, 5.3 at 6.8 eV and 5.2 at 11.0 eV.", "Spin–orbit coupling, which is left out, narrows the least direct gap by 0.64 eV, and may move the onsets by as much."]}, "run_times": {"this_property": ["HSE06 single point with band energies (10 atoms, 25 k-points, bands at 4 k-points): 14 s on 16 vCPUs (Intel Xeon).", "r²SCAN single point with independent-particle optics (10 atoms, 98 k-points, 79 bands, k·p interpolation between the k-points): 72 s on 4 vCPUs (Intel Xeon).", "r²SCAN single point with independent-particle optics (10 atoms, 98 k-points, 1 k-point for the optics, 25 empty bands): 22 s on 4 vCPUs (Intel Xeon).", "Together these used 10 vCPU-minutes."]}}